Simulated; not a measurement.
{"material": "amorphous SiO₂/largely crystalline HfO₂ with an oxide layer of 50% Ce and 50% Cs, at 3.6×10¹⁴ cations/cm²", "family": "thinner and thicker dipole layers between amorphous silica and largely crystalline hafnia", "design": {"dopant": "Ce", "codopant": "Cs", "share": 50, "cations": 4}, "added_cations_1e14_per_cm2": {"Ce": 1.81, "Cs": 1.81}, "method": "Learned potentials made this structure. NEP89 quenched the two films, and PET-MAD relaxed them, and then, with every mass set to 25 u, melted the middle of the stack at 5000 K, held it at 3200 K for 4.5 ps, cooled it to 1400 K in 9 ps and then to 100 K, and relaxed it. r²SCAN at 500 eV (PAW, Γ point, dipole correction) then relaxed it for up to 12 steps, towards 0.12 eV/Å. Atoms tagged 0 stayed where the potentials put them, and those tagged 2 moved as one body. The undoped stacks' and crystalline oxides' values were calculated beforehand in the DFT code, with the same PAW files. A threshold shift is the vacuum step of a blank, which is the same stack with a layer of HfO₂, less this stack's. The blank's layer has as many cations as this one. What HSE06 adds to the blank is taken from a blank with eight. No cell was tested for whether bonds still join the silica to the hafnia.", "check_against_measurements": "At this dose the method failed its check. With La, Al and Y, mean shifts from the blank were 0.165 V off, where predicting no shift gives 0.166, though the three came out in the measured order. From the stack with no layer, which wasn't the check's zero, they were 0.05 V off. The measured values were interpolated or scaled from other doses, and the other elements and quantities are unchecked at this one. No measured shift was compared for Ce. No measured shift was compared for Cs.", "limits": "There is no silicon channel, gate metal or fixed charge, and the layer was put at the interface by hand. The potentials have no explicit long-range electrostatics. PET-MAD's energies favour large dipoles more than r²SCAN's do, so it probably exaggerates differences between layers. The slab's free faces can set its gap. The melt's height is fixed by an assumed volume for each oxide, which the added thickness mostly repeats.", "note": "This is one small glass. Its step scatters from glass to glass by 0.6 to 1.2 V, depending on the layer, so only the mean of many is a prediction. A state's shares are as the DFT code divides it among the atoms, and another division would give other shares.", "zero_of_the_shifts": "The blank only adds HfO₂ to HfO₂, which should shift nothing, yet its vacuum step lies 0.21 ± 0.05 V from that of the stack with no layer, for an unknown cause. So the zero of these shifts is unsure by about that much, and those from the blank were mostly more negative than the measured ones.", "threshold_shift_of_all_cells_V": {"mean": -0.886, "standard_error": 0.075, "cells": 119, "mean_from_the_stack_with_no_layer": -0.658}, "r2SCAN": {"vacuum_step_hafnia_less_silica_eV": -0.375, "slab_gap_eV": 1.736, "highest_filled_state_shares": {"O": 0.94, "Si": 0.0, "Hf": 0.05, "Cs": 0.0, "Ce": 0.0}, "lowest_empty_state_shares": {"O": 0.04, "Si": 0.0, "Hf": 0.0, "Cs": 0.0, "Ce": 0.96}, "threshold_shift_V": -0.288, "largest_force_left_eV_per_angstrom": 0.082, "dopants": {"Ce": {"effective_coordination_number": 4.72, "oxygen_bond_angstrom": 2.212, "share_of_its_oxygens_on_Si": 0.3, "share_of_its_oxygens_on_Hf": 0.7}, "Cs": {"effective_coordination_number": 7.85, "oxygen_bond_angstrom": 3.292, "share_of_its_oxygens_on_Si": 0.71, "share_of_its_oxygens_on_Hf": 0.47}}, "Si_O_Si_bridges": 43, "oxygens_on_one_Si": 10, "O_O_bonds": 0}, "structure_from_the_learned_potentials": {"cell_angstrom": [10.5, 10.5, 28.0], "elements": "O O O O O O O O O Si O O Si Si O Si Si Si O O O O O O O Si O O O O O Si O O O O O O O O O O Si Si Si O Si O O O Si O O O Si Si O O Si Si Si O Si O Si Si O O Si O Si Si O Hf O O Hf Hf Hf O O Hf Hf O O O O Hf O O O O Hf Hf Hf Hf Hf O O O O Hf Hf O O O Hf O Hf O O O Hf Hf O O Hf O O Hf O Hf O O O Hf Hf O O O O O O Hf O O O O O O O O O O O O O Cs Cs O Ce Ce O", "tags": "011011101101010001010010001001110010000111001101111111010001000001001111211122121221111211221111112221122222122211212222221212211111221222121111111111111", "positions_angstrom": [[2.528, 2.356, 7.634], [3.729, 8.784, 9.57], [9.634, 0.788, 10.113], [9.384, 2.866, 5.361], [5.784, 2.278, 13.35], [1.091, 4.772, 11.267], [1.62, 0.173, 17.183], [5.701, 1.542, 8.02], [5.464, 1.88, 10.714], [2.14, 8.322, 9.595], [9.777, 0.232, 5.631], [1.424, 7.223, 10.602], [1.121, 2.605, 8.408], [8.778, 1.482, 15.859], [4.651, 5.591, 5.092], [5.046, 5.304, 8.246], [5.757, 1.38, 6.407], [10.063, 9.846, 9.578], [10.267, 6.33, 7.447], [9.661, 3.058, 11.315], [6.161, 8.542, 7.749], [0.676, 4.146, 8.252], [9.772, 6.653, 12.031], [8.3, 8.687, 6.08], [2.06, 7.514, 8.232], [2.782, 2.344, 6.016], [5.789, 10.269, 12.38], [6.246, 7.569, 5.306], [6.214, 5.723, 7.214], [9.413, 8.758, 10.575], [1.191, 9.645, 9.604], [0.239, 6.081, 10.845], [2.756, 3.814, 5.328], [6.211, 10.37, 5.932], [7.687, 2.52, 9.551], [10.495, 1.789, 7.567], [9.468, 9.701, 8.086], [2.093, 6.323, 5.922], [4.251, 1.66, 5.794], [6.188, 8.63, 10.337], [1.342, 2.391, 9.988], [7.653, 8.262, 12.444], [6.706, 8.83, 6.252], [8.045, 3.649, 5.948], [6.175, 8.742, 11.96], [1.833, 7.663, 13.775], [3.29, 5.213, 5.91], [10.04, 8.958, 13.231], [1.551, 2.615, 12.624], [4.911, 6.582, 9.216], [6.16, 1.328, 12.12], [5.492, 3.996, 9.124], [5.102, 7.789, 12.697], [0.408, 8.289, 15.722], [1.117, 7.121, 6.961], [8.682, 1.929, 10.708], [1.428, 1.684, 5.367], [7.371, 4.934, 5.12], [9.78, 4.975, 8.213], [0.797, 3.151, 11.347], [6.162, 5.963, 5.609], [6.855, 2.518, 5.971], [9.676, 9.382, 6.515], [8.59, 4.231, 7.388], [10.389, 1.69, 5.935], [5.234, 8.191, 9.12], [3.717, 4.89, 7.44], [0.492, 8.458, 6.27], [9.225, 8.201, 12.086], [9.62, 5.574, 9.726], [6.068, 2.473, 9.314], [0.861, 8.898, 14.207], [3.538, 9.126, 22.908], [1.705, 6.287, 15.318], [0.057, 5.417, 19.232], [6.926, 2.813, 18.786], [1.79, 2.725, 22.478], [1.79, 7.974, 22.476], [0.064, 4.208, 17.38], [7.041, 6.685, 22.845], [5.806, 3.859, 16.193], [3.539, 5.31, 21.378], [5.29, 7.974, 22.477], [0.063, 7.903, 18.898], [8.915, 2.789, 16.854], [2.352, 8.244, 17.793], [7.105, 5.642, 19.179], [0.043, 0.061, 21.377], [0.015, 0.25, 19.196], [1.454, 10.373, 14.253], [0.037, 3.876, 22.902], [5.288, 9.441, 21.088], [1.584, 1.572, 18.668], [5.381, 1.488, 18.836], [6.875, 9.52, 16.971], [0.057, 9.309, 17.534], [4.668, 7.914, 14.657], [5.198, 0.74, 16.948], [0.04, 6.686, 22.844], [3.541, 1.436, 22.85], [1.79, 4.19, 21.086], [5.439, 2.146, 15.365], [3.587, 9.708, 17.346], [8.792, 9.445, 21.084], [1.792, 1.463, 20.896], [8.793, 6.716, 20.89], [8.79, 2.723, 22.471], [0.04, 9.128, 22.902], [8.674, 1.728, 18.768], [7.037, 3.874, 22.898], [5.286, 1.462, 20.89], [7.041, 1.435, 22.841], [8.836, 6.665, 18.671], [1.834, 6.68, 18.855], [5.29, 6.713, 20.893], [9.077, 0.315, 17.035], [5.288, 2.724, 22.472], [8.789, 4.193, 21.083], [8.795, 1.465, 20.888], [0.039, 5.31, 21.376], [1.792, 6.712, 20.893], [7.04, 0.058, 21.376], [10.398, 2.811, 18.977], [3.54, 3.877, 22.904], [3.731, 9.398, 15.402], [7.039, 5.31, 21.376], [3.54, 0.059, 21.382], [1.513, 2.77, 17.053], [4.191, 3.037, 18.507], [3.522, 2.158, 14.999], [3.533, 5.621, 19.242], [0.736, 4.617, 15.053], [1.792, 9.438, 21.084], [8.791, 7.976, 22.473], [7.125, 0.247, 19.09], [3.539, 6.685, 22.848], [0.04, 1.435, 22.848], [5.287, 4.191, 21.082], [5.295, 8.799, 17.86], [7.04, 9.126, 22.901], [7.257, 1.013, 15.527], [1.577, 5.639, 17.208], [9.785, 1.636, 14.659], [9.129, 5.599, 17.061], [3.476, 0.437, 19.138], [6.432, 8.367, 15.413], [8.407, 8.398, 17.657], [8.198, 5.121, 14.354], [3.998, 4.688, 12.192], [7.767, 1.347, 11.889], [1.488, 1.972, 14.765], [5.377, 4.713, 18.208], [3.708, 6.264, 15.228]]}, "structure_after_r2SCAN": {"cell_angstrom": [10.5, 10.5, 28.0], "elements": "O O O O O O O O O Si O O Si Si O Si Si Si O O O O O O O Si O O O O O Si O O O O O O O O O O Si Si Si O Si O O O Si O O O Si Si O O Si Si Si O Si O Si Si O O Si O Si Si O Hf O O Hf Hf Hf O O Hf Hf O O O O Hf O O O O Hf Hf Hf Hf Hf O O O O Hf Hf O O O Hf O Hf O O O Hf Hf O O Hf O O Hf O Hf O O O Hf Hf O O O O O O Hf O O O O O O O O O O O O O Cs Cs O Ce Ce O", "tags": "011011101101010001010010001001110010000111001101111111010001000001001111211122121221111211221111112221122222122211212222221212211111221222121111111111111", "positions_angstrom": [[2.528, 2.356, 7.634], [3.716, 8.78, 9.562], [9.635, 0.771, 10.11], [9.384, 2.866, 5.361], [5.768, 2.246, 13.31], [1.058, 4.754, 11.26], [1.5, 0.134, 17.101], [5.701, 1.542, 8.02], [5.445, 1.85, 10.694], [2.129, 8.31, 9.603], [9.777, 0.232, 5.631], [1.395, 7.207, 10.589], [1.121, 2.605, 8.408], [8.644, 1.411, 15.787], [4.651, 5.591, 5.092], [5.046, 5.304, 8.246], [5.757, 1.38, 6.407], [10.048, 9.822, 9.587], [10.267, 6.33, 7.447], [9.623, 3.043, 11.293], [6.161, 8.542, 7.749], [0.676, 4.146, 8.252], [9.729, 6.625, 12.02], [8.3, 8.687, 6.08], [2.06, 7.514, 8.232], [2.782, 2.344, 6.016], [5.747, 10.231, 12.371], [6.246, 7.569, 5.306], [6.214, 5.723, 7.214], [9.374, 8.731, 10.561], [1.173, 9.627, 9.607], [0.217, 6.072, 10.845], [2.756, 3.814, 5.328], [6.211, 10.37, 5.932], [7.677, 2.505, 9.539], [10.495, 1.789, 7.567], [9.468, 9.701, 8.086], [2.093, 6.323, 5.922], [4.251, 1.66, 5.794], [6.178, 8.642, 10.317], [1.328, 2.385, 9.983], [7.588, 8.199, 12.417], [6.706, 8.83, 6.252], [8.045, 3.649, 5.948], [6.119, 8.704, 11.94], [1.738, 7.631, 13.703], [3.29, 5.213, 5.91], [9.942, 8.936, 13.218], [1.502, 2.578, 12.601], [4.904, 6.584, 9.205], [6.136, 1.279, 12.094], [5.491, 3.991, 9.119], [5.02, 7.744, 12.617], [0.327, 8.244, 15.668], [1.117, 7.121, 6.961], [8.662, 1.895, 10.694], [1.428, 1.684, 5.367], [7.371, 4.934, 5.12], [9.78, 4.975, 8.213], [0.759, 3.136, 11.335], [6.162, 5.963, 5.609], [6.855, 2.518, 5.971], [9.676, 9.382, 6.515], [8.59, 4.231, 7.388], [10.389, 1.69, 5.935], [5.221, 8.193, 9.114], [3.717, 4.89, 7.44], [0.492, 8.458, 6.27], [9.16, 8.165, 12.068], [9.602, 5.567, 9.72], [6.06, 2.467, 9.315], [0.779, 8.864, 14.17], [3.397, 9.07, 22.824], [1.585, 6.198, 15.207], [-0.09, 5.344, 19.146], [6.774, 2.76, 18.721], [1.648, 2.669, 22.393], [1.648, 7.918, 22.391], [-0.1, 4.147, 17.352], [6.9, 6.629, 22.76], [5.682, 3.788, 16.12], [3.397, 5.254, 21.293], [5.148, 7.917, 22.392], [-0.079, 7.822, 18.8], [8.756, 2.724, 16.782], [2.241, 8.198, 17.78], [6.967, 5.586, 19.094], [-0.098, 0.005, 21.292], [-0.106, 0.179, 19.118], [1.356, 10.341, 14.208], [-0.104, 3.82, 22.817], [5.147, 9.385, 21.004], [1.456, 1.513, 18.596], [5.233, 1.43, 18.763], [6.741, 9.46, 16.879], [-0.068, 9.257, 17.476], [4.529, 7.826, 14.571], [5.04, 0.69, 16.867], [-0.101, 6.63, 22.76], [3.399, 1.38, 22.766], [1.649, 4.134, 21.002], [5.312, 2.084, 15.305], [3.455, 9.645, 17.268], [8.65, 9.388, 21.0], [1.65, 1.407, 20.812], [8.651, 6.659, 20.805], [8.648, 2.667, 22.386], [-0.101, 9.072, 22.817], [8.52, 1.669, 18.696], [6.895, 3.818, 22.813], [5.145, 1.406, 20.806], [6.899, 1.378, 22.756], [8.688, 6.612, 18.58], [1.69, 6.608, 18.768], [5.148, 6.656, 20.808], [8.977, 0.256, 16.953], [5.146, 2.668, 22.387], [8.647, 4.137, 20.998], [8.654, 1.409, 20.804], [-0.102, 5.253, 21.291], [1.651, 6.656, 20.808], [6.898, 0.002, 21.291], [10.252, 2.74, 18.91], [3.398, 3.821, 22.819], [3.604, 9.301, 15.333], [6.897, 5.254, 21.291], [3.398, 0.003, 21.297], [1.364, 2.739, 16.984], [4.03, 2.97, 18.439], [3.427, 2.164, 14.885], [3.384, 5.544, 19.138], [0.658, 4.537, 14.874], [1.651, 9.382, 21.0], [8.649, 7.92, 22.388], [6.989, 0.196, 18.984], [3.398, 6.629, 22.763], [-0.102, 1.379, 22.763], [5.146, 4.135, 20.997], [5.174, 8.764, 17.8], [6.899, 9.07, 22.816], [7.123, 0.903, 15.48], [1.386, 5.605, 17.096], [9.63, 1.623, 14.577], [8.975, 5.53, 16.974], [3.342, 0.372, 19.062], [6.276, 8.265, 15.35], [8.267, 8.343, 17.573], [8.167, 4.853, 14.196], [3.948, 4.518, 12.277], [7.74, 1.286, 11.852], [1.357, 1.947, 14.735], [5.23, 4.653, 18.138], [3.59, 6.168, 15.15]]}, "run_times": ["melt and quench of 2 cells with the learned potential PET-MAD, 64 runs (153 atoms): 3,071 to 5,132 s each on 4 vCPUs (AMD EPYC, Intel Xeon).", "r²SCAN relaxation, 125 runs (153 atoms): 310 to 4,930 s each on 16 vCPUs (AMD EPYC, Intel Xeon).", "HSE06 single point, 4 runs (153 atoms): 398 to 984 s each on 16 vCPUs (AMD EPYC, Intel Xeon).", "r²SCAN relaxation, with no result as it passed its time limit: 21,604 s on 16 vCPUs (AMD EPYC)."]}